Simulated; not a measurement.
{"formula": "Rb3NaTh3S8", "space_group": "R-3m", "property": "effective masses", "method": {"name": "r²SCAN+rVV10 without spin–orbit coupling or phonons, as the bare bands' conductivity masses, averaged over each edge's carriers at 300 K", "program": "The DFT code and BoltzTraP2 26.3.1"}, "notes": ["A carrier's mass is the harmonic mean over directions.", "The distance to the next band is the least at one k-point, among the states within 0.1 eV of the edge.", "In reality an actinide's 5f bands are much changed by spin–orbit coupling and by correlation, which are left out, so the figures for any edge that is made of them are only a rough guide.", "Coordinates of k are in the reciprocal axes of the conventional cell.", "The remaining notes are on the crystal's structure and ground state.", "The gap in r²SCAN+rVV10 is typically 20 to 30% too narrow, by our tests."], "caution": "Some of these results are doubtful; see the notes after them.", "values": {"electron_mass_mₑ": 1.3, "electron_masses_by_direction_mₑ": {"in the ab plane": 1.3, "along c": 1.2}, "electron_density_of_states_mass_mₑ": 3.5, "effective_density_of_conduction_states_at_300_K_per_cm3": 1.7e+20, "conduction_bottom_at": "Γ", "distance_to_the_next_conduction_band_eV": 0.0, "hole_mass_mₑ": 5.3, "hole_masses_by_direction_mₑ": {"in the ab plane": 4.1, "along c": 12}, "hole_density_of_states_mass_mₑ": 7.6, "effective_density_of_valence_states_at_300_K_per_cm3": 5.3e+20, "valence_top_at": "zone-boundary point k = (0, 0.5, 1)", "distance_to_the_next_valence_band_eV": 0.0}, "structure": {"cell": {"a": 8.359, "c": 22.788}, "sites": [["Rb", "9d", 0.5, 0, 0.5], ["Na", "3a", 0, 0, 0], ["Th", "9e", 0.5, 0, 0], ["S", "6c", 0, 0, 0.2659], ["S", "18h", 0.1578, 0.8422, 0.6026]], "relaxed_in": "r²SCAN+rVV10", "starting_structure": "a calculated one from the Alexandria database"}, "ground_state": {"method": "r²SCAN+rVV10", "program": "dft", "energy_above_hull_meV_per_atom": 73, "magnetic_order": "none"}, "notes_on_the_results": {"notes": ["Two bands meet at the conduction bottom, to within 5 meV."], "on_the_method": {"known_error": "We have no test on bands as narrow as its holes', whose masses depend strongly on the functional, and whose real carriers often hop as small polarons."}}, "run_times": {"this_property": ["r²SCAN+rVV10 single point with band energies, 5 runs (15 atoms, 25 k-points): from 10 s (bands at 19 k-points) to 76 s (bands at 320 k-points) on 16 vCPUs (Intel Xeon), summing to 3.1 min.", "BoltzTraP2, band interpolation and Boltzmann transport (15 atoms, 8 bands, 373 irreducible k-points): 5 s on 4 vCPUs (AMD EPYC).", "Together these used 50 vCPU-minutes."]}}